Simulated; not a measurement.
{"material": "amorphous SiO₂/largely crystalline HfO₂ with an oxide layer of 50% Dy and 50% La, at 3.6×10¹⁴ cations/cm²", "family": "thinner and thicker dipole layers between amorphous silica and largely crystalline hafnia", "design": {"dopant": "La", "codopant": "Dy", "share": 50, "cations": 4}, "added_cations_1e14_per_cm2": {"Dy": 1.81, "La": 1.81}, "method": "Learned potentials made this structure. NEP89 quenched the two films, and PET-MAD relaxed them, and then, with every mass set to 25 u, melted the middle of the stack at 5000 K, held it at 3200 K for 4.5 ps, cooled it to 1400 K in 9 ps and then to 100 K, and relaxed it. r²SCAN in our DFT code at 500 eV (PAW, Γ point, dipole correction) then relaxed it for up to 12 steps, towards 0.12 eV/Å. Atoms tagged 0 stayed where the potentials put them, and those tagged 2 moved as one body. The undoped stacks' and crystalline oxides' values were calculated beforehand in our DFT code, with the same PAW files. A threshold shift is the vacuum step of a blank, which is the same stack with a layer of HfO₂, less this stack's. The learned potential is poor for open 4f shells, so it melted Y in place of Dy, and only the DFT relaxation tells the two apart. There Dy is trivalent, with its 4f electrons held in the core, so their levels are left out of the gap. The blank's layer has as many cations as this one. What HSE06 adds to the blank is taken from a blank with eight. No cell was tested for whether bonds still join the silica to the hafnia.", "check_against_measurements": "At this dose the method failed its check. With La, Al and Y, mean shifts from the blank were 0.165 V off, where predicting no shift gives 0.166, though the three came out in the measured order. From the stack with no layer, which wasn't the check's zero, they were 0.05 V off. The measured values were interpolated or scaled from other doses, and the other elements and quantities are unchecked at this one. Measured with Dy alone, in other stacks: about −0.25 V from a 1 nm cap, of which an unknown share reached the interface (Van Elshocht et al., Journal of Vacuum Science and Technology B 27, 209, 2009). Measured with La alone, in other stacks: −55 mV for each 10¹⁴/cm² (Suarez-Segovia et al., IEEE Electron Device Letters), and −0.35 V from a cap of unknown dose (Sato et al., VLSI Symposium 2008).", "limits": "There is no silicon channel, gate metal or fixed charge, and the layer was put at the interface by hand. The potentials have no explicit long-range electrostatics. PET-MAD's energies favour large dipoles more than r²SCAN's do, so it probably exaggerates differences between layers. The slab's free faces can set its gap. The melt's height is fixed by an assumed volume for each oxide, which the added thickness mostly repeats.", "note": "This is one small glass. Its step scatters from glass to glass by 0.6 to 1.2 V, depending on the layer, so only the mean of many is a prediction. A state's shares are as our DFT code divides it among the atoms, and another division would give other shares.", "caution": "Some of these results are doubtful; see the notes after them.", "zero_of_the_shifts": "The blank only adds HfO₂ to HfO₂, which should shift nothing, yet its vacuum step lies 0.21 ± 0.05 V from that of the stack with no layer, for an unknown cause. So the zero of these shifts is unsure by about that much, and those from the blank were mostly more negative than the measured ones.", "threshold_shift_of_all_cells_V": {"mean": -0.312, "standard_error": 0.072, "cells": 128, "mean_from_the_stack_with_no_layer": -0.099}, "r2SCAN": {"vacuum_step_hafnia_less_silica_eV": -0.379, "slab_gap_eV": 3.464, "highest_filled_state_shares": {"Si": 0.0, "O": 0.94, "Hf": 0.06, "Dy": 0.0, "La": 0.0}, "lowest_empty_state_shares": {"Si": 0.0, "O": 0.41, "Hf": 0.58, "Dy": 0.0, "La": 0.0}, "threshold_shift_V": -1.79, "largest_force_left_eV_per_angstrom": 0.084, "dopants": {"Dy": {"effective_coordination_number": 6.2, "oxygen_bond_angstrom": 2.323, "share_of_its_oxygens_on_Si": 0.23, "share_of_its_oxygens_on_Hf": 0.92}, "La": {"effective_coordination_number": 5.18, "oxygen_bond_angstrom": 2.419, "share_of_its_oxygens_on_Si": 0.33, "share_of_its_oxygens_on_Hf": 0.83}}, "Si_O_Si_bridges": 40, "oxygens_on_one_Si": 15, "O_O_bonds": 0}, "structure_from_the_learned_potentials": {"cell_angstrom": [10.5, 10.5, 28.0], "elements": "Si Si O O Si O Si O Si Si O O O O O O Si O O Si O O Si O O O O O Si O O O O Si O O Si Si O O Si O Si Si O O Si Si O O O O O O Si O O O O O O O Si O O Si O Si Si O O Si O O O O O O Hf O Hf O O O Hf O O O O O O O Hf O O Hf O O O Hf O Hf Hf Hf Hf O Hf O Hf Hf O Hf O O O O O Hf O O Hf Hf O O Hf Hf O O O O O O O O O Hf Hf O O O Hf O Hf Hf O O O Dy O O La O La Dy", "tags": "0101000011100001110111100100111111100110000111000101011000111001111011102221111221112111112212221111212212212112212121122121211112111222112111121111111111", "positions_angstrom": [[4.026, 0.804, 5.975], [6.264, 7.523, 15.276], [7.85, 9.579, 5.129], [6.453, 9.841, 12.578], [6.425, 9.243, 5.887], [7.815, 1.216, 8.343], [9.622, 6.257, 5.804], [5.628, 2.714, 8.622], [4.288, 7.778, 10.72], [2.845, 2.533, 10.396], [8.674, 4.903, 11.645], [0.784, 2.546, 5.284], [5.471, 4.987, 5.336], [0.204, 5.222, 5.104], [9.85, 6.064, 7.423], [7.857, 6.954, 9.486], [6.886, 2.034, 9.404], [2.098, 9.956, 9.448], [6.724, 6.075, 7.396], [6.412, 6.497, 8.934], [10.16, 4.412, 9.464], [3.681, 3.838, 9.998], [9.171, 3.786, 10.606], [9.876, 7.841, 5.457], [8.093, 5.905, 5.295], [4.389, 9.459, 11.085], [2.8, 4.302, 5.224], [1.184, 4.244, 7.297], [4.4, 6.389, 13.488], [6.346, 1.073, 10.624], [1.576, 6.164, 9.052], [1.998, 2.024, 9.098], [7.544, 7.377, 14.239], [4.808, 4.07, 8.882], [5.799, 5.148, 9.553], [3.598, 0.368, 7.509], [8.024, 10.09, 8.253], [1.205, 7.057, 10.357], [4.686, 6.835, 11.92], [4.524, 2.376, 5.819], [1.084, 0.961, 5.588], [5.212, 10.276, 5.503], [9.383, 9.387, 5.699], [8.848, 8.053, 10.142], [9.844, 2.553, 11.437], [3.764, 1.137, 10.575], [1.238, 4.073, 5.685], [2.177, 0.593, 8.297], [4.113, 4.438, 7.476], [4.711, 1.067, 12.976], [6.049, 7.687, 5.488], [5.234, 7.586, 9.412], [2.629, 0.649, 5.107], [8.272, 9.5, 9.722], [9.648, 1.751, 12.843], [6.734, 9.429, 7.489], [9.28, 9.691, 7.304], [1.032, 0.646, 7.175], [7.825, 3.206, 9.926], [0.666, 6.259, 11.628], [2.652, 7.802, 10.627], [10.432, 10.447, 5.006], [4.257, 4.004, 5.919], [8.587, 2.484, 13.848], [4.908, 7.697, 14.354], [2.861, 10.254, 10.851], [8.668, 7.881, 11.743], [0.467, 5.274, 8.317], [5.453, 0.309, 11.749], [2.82, 6.265, 13.838], [10.435, 7.97, 9.837], [6.55, 6.152, 5.802], [5.624, 9.846, 22.182], [8.09, 8.427, 20.84], [3.074, 9.97, 22.295], [1.487, 1.849, 16.34], [10.148, 3.371, 17.899], [0.323, 1.358, 20.226], [9.545, 6.242, 12.786], [0.097, 9.997, 22.338], [9.926, 1.423, 21.985], [0.548, 1.781, 13.779], [0.28, 8.2, 20.235], [10.228, 5.1, 14.234], [9.693, 4.76, 21.853], [7.003, 0.038, 18.594], [1.393, 4.585, 16.076], [7.198, 6.069, 18.692], [3.362, 4.933, 17.593], [0.416, 4.791, 20.173], [3.185, 6.627, 22.223], [8.114, 4.575, 20.669], [5.994, 1.759, 18.203], [0.689, 3.086, 22.132], [8.558, 6.452, 22.313], [6.845, 10.031, 20.612], [5.281, 5.096, 13.778], [2.053, 10.431, 12.182], [5.39, 5.165, 20.11], [2.659, 1.623, 13.444], [5.653, 1.371, 20.376], [1.216, 6.342, 14.94], [4.329, 8.309, 21.734], [2.019, 3.082, 20.606], [7.976, 10.144, 16.797], [2.842, 8.336, 20.319], [1.73, 10.033, 20.689], [7.32, 3.04, 18.844], [4.381, 1.123, 21.986], [3.232, 2.976, 16.734], [1.8, 6.718, 18.626], [9.751, 8.102, 21.89], [0.498, 6.512, 22.194], [9.529, 0.985, 16.852], [2.919, 4.874, 20.379], [3.771, 2.649, 14.833], [5.906, 1.813, 22.994], [1.209, 4.884, 18.085], [1.205, 7.91, 16.231], [8.776, 3.032, 22.694], [7.055, 6.401, 20.796], [8.478, 4.566, 18.162], [8.164, 0.942, 21.264], [0.039, 7.734, 13.866], [4.448, 5.01, 21.888], [5.288, 5.382, 17.986], [6.587, 1.25, 16.236], [4.143, 1.258, 17.342], [5.926, 6.347, 16.342], [3.605, 3.087, 22.057], [9.036, 8.73, 17.633], [5.611, 8.358, 20.128], [8.742, 9.816, 14.969], [5.677, 6.839, 22.17], [2.859, 1.218, 20.465], [1.812, 6.537, 20.625], [0.548, 1.404, 18.048], [9.993, 6.041, 17.819], [6.137, 4.366, 22.674], [2.022, 2.941, 18.572], [8.148, 9.185, 13.232], [2.792, 0.002, 14.709], [0.298, 8.042, 18.055], [6.966, 2.88, 21.754], [2.252, 2.79, 11.843], [1.164, 9.99, 18.524], [5.38, 3.57, 17.129], [10.074, 3.176, 15.516], [9.37, 0.172, 12.572], [8.149, 4.165, 16.256], [6.472, 3.514, 14.816], [6.307, 9.01, 15.995], [0.628, 9.837, 14.841], [4.788, 0.115, 15.437]]}, "structure_after_r2SCAN": {"cell_angstrom": [10.5, 10.5, 28.0], "elements": "Si Si O O Si O Si O Si Si O O O O O O Si O O Si O O Si O O O O O Si O O O O Si O O Si Si O O Si O Si Si O O Si Si O O O O O O Si O O O O O O O Si O O Si O Si Si O O Si O O O O O O Hf O Hf O O O Hf O O O O O O O Hf O O Hf O O O Hf O Hf Hf Hf Hf O Hf O Hf Hf O Hf O O O O O Hf O O Hf Hf O O Hf Hf O O O O O O O O O Hf Hf O O O Hf O Hf Hf O O O Dy O O La O La Dy", "tags": "0101000011100001110111100100111111100110000111000101011000111001111011102221111221112111112212221111212212212112212121122121211112111222112111121111111111", "positions_angstrom": [[4.026, 0.804, 5.975], [6.642, 7.577, 15.214], [7.85, 9.579, 5.129], [6.651, 9.803, 12.518], [6.425, 9.243, 5.887], [7.815, 1.216, 8.343], [9.622, 6.257, 5.804], [5.628, 2.714, 8.622], [4.384, 7.785, 10.692], [2.872, 2.534, 10.397], [8.767, 4.908, 11.729], [0.784, 2.546, 5.284], [5.471, 4.987, 5.336], [0.204, 5.222, 5.104], [9.85, 6.064, 7.423], [7.917, 6.91, 9.516], [6.916, 2.06, 9.4], [2.147, 9.961, 9.471], [6.724, 6.075, 7.396], [6.466, 6.482, 8.942], [10.154, 4.448, 9.466], [3.66, 3.861, 9.968], [9.232, 3.808, 10.65], [9.876, 7.841, 5.457], [8.093, 5.905, 5.295], [4.497, 9.473, 11.044], [2.8, 4.302, 5.224], [1.184, 4.244, 7.297], [4.732, 6.402, 13.448], [6.414, 1.036, 10.57], [1.616, 6.152, 9.007], [1.974, 2.018, 9.121], [7.928, 7.383, 14.172], [4.811, 4.076, 8.882], [5.822, 5.138, 9.548], [3.598, 0.368, 7.509], [8.024, 10.09, 8.253], [1.282, 7.05, 10.318], [4.904, 6.89, 11.879], [4.524, 2.376, 5.819], [1.084, 0.961, 5.588], [5.212, 10.276, 5.503], [9.383, 9.387, 5.699], [8.935, 8.028, 10.113], [10.035, 2.616, 11.42], [3.81, 1.164, 10.495], [1.238, 4.073, 5.685], [2.177, 0.593, 8.297], [4.113, 4.438, 7.476], [4.895, 1.055, 12.89], [6.049, 7.687, 5.488], [5.304, 7.595, 9.366], [2.629, 0.649, 5.107], [8.299, 9.46, 9.702], [9.917, 1.79, 12.822], [6.734, 9.429, 7.489], [9.28, 9.691, 7.304], [1.032, 0.646, 7.175], [7.872, 3.188, 10.003], [0.726, 6.261, 11.58], [2.756, 7.755, 10.6], [10.432, 10.447, 5.006], [4.257, 4.004, 5.919], [8.882, 2.512, 13.854], [5.278, 7.696, 14.307], [2.963, 10.293, 10.844], [8.859, 7.905, 11.724], [0.467, 5.274, 8.317], [5.618, 0.238, 11.718], [3.154, 6.269, 13.801], [10.516, 7.97, 9.764], [6.55, 6.152, 5.802], [6.13, 9.946, 22.134], [8.595, 8.527, 20.792], [3.58, 10.07, 22.248], [1.942, 1.978, 16.265], [10.605, 3.441, 17.873], [0.829, 1.453, 20.173], [9.665, 6.263, 12.863], [0.603, 10.098, 22.29], [10.431, 1.523, 21.938], [0.808, 1.773, 13.766], [0.775, 8.29, 20.183], [10.525, 5.113, 14.213], [10.198, 4.861, 21.805], [7.482, 0.112, 18.537], [1.806, 4.652, 16.026], [7.666, 6.151, 18.637], [3.813, 5.034, 17.532], [0.924, 4.89, 20.124], [3.691, 6.727, 22.175], [8.62, 4.675, 20.621], [6.471, 1.844, 18.194], [1.195, 3.186, 22.084], [9.064, 6.553, 22.265], [7.351, 10.131, 20.564], [5.622, 5.112, 13.709], [2.245, 10.421, 12.238], [5.892, 5.242, 20.066], [2.983, 1.667, 13.514], [6.159, 1.471, 20.329], [1.536, 6.355, 14.867], [4.834, 8.41, 21.686], [2.524, 3.182, 20.558], [8.424, 10.229, 16.719], [3.347, 8.436, 20.272], [2.236, 10.133, 20.641], [7.799, 3.115, 18.839], [4.886, 1.223, 21.938], [3.686, 3.082, 16.731], [2.272, 6.818, 18.569], [10.257, 8.202, 21.842], [1.004, 6.613, 22.146], [9.975, 1.075, 16.786], [3.425, 4.975, 20.331], [4.278, 2.588, 14.859], [6.412, 1.914, 22.946], [1.661, 4.987, 18.038], [1.601, 7.942, 16.125], [9.282, 3.133, 22.646], [7.56, 6.502, 20.748], [8.945, 4.645, 18.13], [8.67, 1.043, 21.217], [0.348, 7.716, 13.786], [4.954, 5.11, 21.84], [5.736, 5.474, 17.967], [7.0, 1.326, 16.206], [4.579, 1.354, 17.382], [6.356, 6.416, 16.3], [4.111, 3.187, 22.009], [9.533, 8.836, 17.518], [6.099, 8.461, 20.078], [9.108, 9.868, 14.866], [6.183, 6.939, 22.122], [3.364, 1.318, 20.417], [2.318, 6.637, 20.577], [1.018, 1.48, 17.973], [10.456, 6.136, 17.778], [6.643, 4.466, 22.626], [2.49, 3.035, 18.517], [8.399, 9.275, 13.152], [3.138, 0.043, 14.724], [0.788, 8.146, 17.988], [7.472, 2.98, 21.707], [2.426, 2.776, 11.901], [1.652, 10.077, 18.468], [5.827, 3.652, 17.142], [10.471, 3.2, 15.5], [9.589, 0.234, 12.457], [8.576, 4.223, 16.243], [6.868, 3.556, 14.81], [6.71, 9.085, 15.883], [0.985, 9.782, 14.639], [5.116, 0.227, 15.527]]}, "notes_on_the_results": {"known_limit": "Where our DFT code holds a lanthanide's 4f shell in the core, it uses pslibrary's PAW files with an added f projector. That projector was set by agreement with VASP, so a repeat in VASP isn't wholly independent. "}, "run_times": ["melt and quench of 2 cells with the learned potential PET-MAD, 64 runs (154 atoms): 1,974 to 5,751 s each on 4 vCPUs (AMD EPYC, Intel Xeon).", "r²SCAN relaxation in our DFT code, 128 runs (154 atoms): 101 to 719 s each on 16 vCPUs (AMD EPYC, Intel Xeon).", "HSE06 single point in our DFT code, 4 runs (154 atoms): 476 to 935 s each on 16 vCPUs (AMD EPYC, Intel Xeon)."]}